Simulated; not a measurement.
{"formula": "CuAgZn", "space_group": "Imm2", "property": "optical response and colour of a metal", "method": {"name": "r²SCAN", "program": "dft", "known_error": "In our tests on 21 metals, its reflectance near 633 nm missed the measured one by 4 percentage points in the median, but by 19 to 28 in copper, TiN and AuAl₂, and in an earlier test by 38 in VN."}, "notes": ["The spectrum is that of independent particles, without local fields or spin–orbit coupling. The free electrons' damping isn't calculated, but taken as 0.1 eV. The transitions between bands are smeared by 0.1 eV, and their lifetimes, which would smooth peaks and dips, are left out.", "A reflectance is a flat surface's at normal incidence, and the colour is that of its mirror reflection in daylight. They and ε are means over polarisations. The film is free-standing and has that mean ε, and the sunlight is AM1.5G. The sphere is far smaller than the wavelength, and a value for a range is a mean over photon energy. The dip is the lowest clear local minimum from 390 to 750 nm, and its place is only rough.", "r²SCAN puts the filled d bands of Cu and Ag too high, so any transitions from them begin too low, in a true metal by some tenths of an eV.", "The lowest plasmon is taken as the first energy at which ε₁ rises through zero with an ε₂ under 2, or under 5 if that zero is sharp. The strongest peak of energy loss can lie far higher. Over 8 eV ε₁ often grazes zero, so the plasmon can be many eV wide, and another zero could have counted. Its energy hasn't been tested against measurement."], "structure": {"cell": {"a": 2.992, "b": 3.036, "c": 9.298}, "sites": [["Cu", "2a", 0, 0, 0], ["Ag", "2a", 0, 0, 0.3214], ["Zn", "2a", 0, 0, 0.6396]], "relaxed_in": "r²SCAN", "starting_structure": "a calculated one from the Alexandria database"}, "values": {"unscreened_plasma_energy_of_free_electrons_eV": 8.94, "least_unscreened_plasma_energy_over_polarisations_eV": 8.1, "polarisation_of_plasmon_and_onset": "along a", "lowest_plasmon_eV": 10.2, "interband_onset_eV": null, "reflectance_percent": {"450 nm": 54, "550 nm": 92, "633 nm": 94, "650 nm": 94}, "permittivity_at_633_nm": {"ε1": -19, "ε2": 3.3}, "dip_in_reflectance": {"wavelength_nm": 410, "reflectance_percent": 31}, "interband_ε2": {"0.5 eV": 14, "0.75 eV": 16, "1 eV": 31, "1.25 eV": 16, "1.5 eV": 6.6, "2 eV": 2.0, "3 eV": 4.3, "5 eV": 4.0}, "plasmonic_quality_−ε1/ε2_at_633_nm": 6.0, "colour_CIELAB": {"L*": 96, "a*": -9, "b*": 27, "C*": 28}, "sunlight_absorbed_by_an_opaque_piece_percent": 14, "daylight_through_a_10_nm_film_percent": 53, "width_of_hyperbolic_range_eV": 0.0, "absorption_of_a_small_sphere_in_water_um2_per_um3": {"400 to 700 nm": 35, "700 to 1350 nm": 0.85}, "mean_interband_ε2_from_800_to_2500_nm": 18}, "ground_state": {"method": "r²SCAN", "program": "dft", "energy_above_hull_meV_per_atom": 63, "magnetic_order": "none"}, "notes_on_the_results": {"notes": ["The free electrons' plasma energy is 8.94 eV (9.3 along a, 9.3 along b and 8.1 along c). The plasmon is given for light polarised along a, where the crystal conducts best. That polarisation's ε₁ first rises through zero at 3.00 eV, but with an ε₂ of 4.6 that is too damped to count as a plasmon. With such a loss a zero counts only if its width is under a fifth of its energy, and this one's width is 0.89 eV. The lowest zero that is sharp, or has little loss, is the plasmon at 10.20 eV.", "Up to 8 eV, the mean ε₂ of the transitions between bands has local peaks of 31 at 1.0 eV and 9.2 at 3.7 eV. For light polarised along a, the ε₂ of the transitions between bands is already over 1 at 0.3 eV, the lowest energy that is looked at, so no onset is given. But it falls under 1 higher up. Counting only energies below 5 eV, it stays there longest from 1.89 eV, and that stretch ends at 2.54 eV. A clear window, in which it stays under 1 just above the plasmon, is looked for only where the plasmon lies under 5 eV.", "At 633 nm, depending on the polarisation, it reflects 95% along a, 95% along b and 90% along c, a contrast of 5 points.", "Between 0.5 and 5 eV, a small sphere of it in water absorbs with its most prominent peak at 2.64 eV, where its cross-section for each volume is 104 μm² per μm³ and ε is −3.6 + 2.1i for the polarisation that absorbs most. By 5 eV that cross-section has risen further, to 125. The sphere's plasmon needs ε₁ near −3.5 and a small ε₂.", "From 3.28 eV to 3.55 eV, ε₁ is negative for one polarisation and positive for another, and that is the widest of several such stretches. But to count as hyperbolic it has to be larger in size than ε₂ in both, and no such range is 0.05 eV wide. Within that stretch it comes nearest at 3.38 eV, where ε is −0.07 + 8.9i along a, −0.73 + 9.4i along b and 0.61 + 7.9i along c.", "The remaining notes are on the crystal's structure and ground state.", "The crystal's structure is within 0.1 Å of space group I4mm."]}, "run_times": {"this_property": ["r²SCAN single point with independent-particle optics (3 atoms, 1,536 k-points, 768-point k-mesh for the optics, 40 bands, k·p interpolation between the k-points): 69 s on 4 vCPUs (Intel Xeon)."]}}